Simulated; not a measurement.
{"series": "Ions by the loss of Cl from RhClₙ, in the gas", "what_changes": "the number of Cl ligands, n", "about": "These values are gathered from the members' own records, and the series may have further members that aren't given here. A pair of members is compared in the methods that have both. The methods disagree on it if two put it in opposite orders, each by more than any stated margin, and it's otherwise too close to tell if one is within that margin. Signs are counted likewise. A percentage is null where the mean size is within the margin. Agreement between methods doesn't show that they're right.", "quantities": [{"quantity": "the threshold at 0 K of dissociative attachment, with the electron on what is lost, in eV", "methods_and_checks": ["A threshold is the least energy that an electron has to bring for the parts at rest, with no barrier or resonance calculated, and a negative one means that the step gives out energy. Single points in PySCF, in a triple-zeta basis with diffuse functions (quadruple zeta for CCSD(T)), on ωB97X-D3(BJ) structures, with a shared spin–orbit shift and, unless the value is vertical, zero-point energy. A member may never have been made. Each ion has the lowest form that any start reached. Other isomers weren't searched for, and may lie lower. Thresholds of attachment aren't checked against measurements."], "members": [{"member": "e⁻ + RhCl → Rh + Cl⁻", "note": "The doublet of Rh lies too close to its quartet to be sure of its spin. One determinant may give only part of the spin–orbit lowering of the free Rh, so thresholds that produce it may be too high.", "ωB97M-V": 0.14, "PBE0-D3(BJ)": -0.01, "r²SCAN-D4": 0.0, "B2GP-PLYP-D3(BJ)": -0.04, "CCSD(T)": -0.06}, {"member": "e⁻ + RhCl2 → RhCl + Cl⁻", "ωB97M-V": -0.52, "PBE0-D3(BJ)": -0.3, "r²SCAN-D4": -0.09, "B2GP-PLYP-D3(BJ)": -0.52, "CCSD(T)": -0.34}, {"member": "e⁻ + RhCl3 → RhCl2 + Cl⁻", "note": "The methods disagree on the spin of RhCl3: the triplet is lower in PBE0-D3(BJ) and r²SCAN-D4, by up to 0.24 eV. The relaxed RhCl3 is taken as the singlet in every method. The methods disagree on the spin of RhCl3: the quintet is lower in r²SCAN-D4, by up to 0.02 eV. The relaxed RhCl3 is taken as the singlet in every method.", "ωB97M-V": -1.65, "PBE0-D3(BJ)": -1.52, "r²SCAN-D4": -1.26, "B2GP-PLYP-D3(BJ)": -1.27, "CCSD(T)": -1.46}, {"member": "e⁻ + RhCl4 → RhCl3 + Cl⁻", "note": "The methods disagree on the spin of RhCl3: the triplet is lower in PBE0-D3(BJ) and r²SCAN-D4, by up to 0.24 eV. The relaxed RhCl3 is taken as the singlet in every method. The methods disagree on the spin of RhCl3: the quintet is lower in r²SCAN-D4, by up to 0.02 eV. The relaxed RhCl3 is taken as the singlet in every method.", "ωB97M-V": -1.82, "PBE0-D3(BJ)": -1.47, "r²SCAN-D4": -1.18, "B2GP-PLYP-D3(BJ)": -1.46, "CCSD(T)": -1.62}], "agreement": {"margin": 0.05, "all methods": {"on_each_member's_sign": {"agree": 3, "disagree": 1}, "on_each_pair's_order": {"agree": 5, "disagree": 1}}, "PBE0-D3(BJ) against ωB97M-V": {"on_each_member's_sign": {"agree": 3, "disagree": 0, "too_close_to_tell": 1}, "on_each_pair's_order": {"agree": 5, "disagree": 0, "too_close_to_tell": 1}, "mean_difference": 0.138, "mean_absolute_difference_as_percent_of_the_mean_size": 20.6, "mean_absolute_difference_in_changes_between_members_as_percent_of_their_mean_size": 22.7}, "r²SCAN-D4 against ωB97M-V": {"on_each_member's_sign": {"agree": 3, "disagree": 0, "too_close_to_tell": 1}, "on_each_pair's_order": {"agree": 5, "disagree": 1}, "mean_difference": 0.33, "mean_absolute_difference_as_percent_of_the_mean_size": 38.7, "mean_absolute_difference_in_changes_between_members_as_percent_of_their_mean_size": 34.0}, "B2GP-PLYP-D3(BJ) against ωB97M-V": {"on_each_member's_sign": {"agree": 3, "disagree": 0, "too_close_to_tell": 1}, "on_each_pair's_order": {"agree": 6, "disagree": 0}, "mean_difference": 0.14, "mean_absolute_difference_as_percent_of_the_mean_size": 22.3, "mean_absolute_difference_in_changes_between_members_as_percent_of_their_mean_size": 29.1}, "CCSD(T) against ωB97M-V": {"on_each_member's_sign": {"agree": 3, "disagree": 1}, "on_each_pair's_order": {"agree": 6, "disagree": 0}, "mean_difference": 0.0925, "mean_absolute_difference_as_percent_of_the_mean_size": 18.6, "mean_absolute_difference_in_changes_between_members_as_percent_of_their_mean_size": 17.3}}}, {"quantity": "the threshold at 0 K of dissociative ionisation, in eV", "methods_and_checks": ["A threshold is the least energy that an electron has to bring for the parts at rest, with no barrier or resonance calculated, and a negative one means that the step gives out energy. Single points in PySCF, in a triple-zeta basis with diffuse functions (quadruple zeta for CCSD(T)), on ωB97X-D3(BJ) structures, with a shared spin–orbit shift and, unless the value is vertical, zero-point energy. A member may never have been made. Each ion has the lowest form that any start reached. Other isomers weren't searched for, and may lie lower. The check that follows covers only the members that are marked as within it. On 16 measured thresholds of dissociative ionisation (of halomethanes, three hydrides and three carbonyls), ωB97M-V is off by a mean of 0.25 eV (2.1%), which passes the limit of 3% that was set beforehand, as do its trends."], "members": [{"member": "e⁻ + RhCl → Rh⁺ + Cl + 2 e⁻", "note": "One determinant may give only part of the spin–orbit lowering of the free Rh⁺, so thresholds that produce it may be too high.", "ωB97M-V": 10.84, "PBE0-D3(BJ)": 11.04, "r²SCAN-D4": 11.28, "B2GP-PLYP-D3(BJ)": 10.87, "CCSD(T)": 10.9}, {"member": "e⁻ + RhCl2 → RhCl⁺ + Cl + 2 e⁻", "ωB97M-V": 12.08, "PBE0-D3(BJ)": 12.13, "r²SCAN-D4": 12.25, "B2GP-PLYP-D3(BJ)": 12.03, "CCSD(T)": 12.13}, {"member": "e⁻ + RhCl3 → RhCl2⁺ + Cl + 2 e⁻", "note": "The methods disagree on the spin of RhCl3: the triplet is lower in PBE0-D3(BJ) and r²SCAN-D4, by up to 0.24 eV. The relaxed RhCl3 is taken as the singlet in every method. The methods disagree on the spin of RhCl3: the quintet is lower in r²SCAN-D4, by up to 0.02 eV. The relaxed RhCl3 is taken as the singlet in every method. Its own record has more doubts.", "ωB97M-V": 12.28, "PBE0-D3(BJ)": 12.0, "r²SCAN-D4": 11.99, "B2GP-PLYP-D3(BJ)": 12.15, "CCSD(T)": 12.19}, {"member": "e⁻ + RhCl4 → RhCl3⁺ + Cl + 2 e⁻", "note": "The methods disagree on the spin of RhCl3⁺: the doublet is lower in ωB97M-V, by up to 0.04 eV. The relaxed RhCl3⁺ is taken as the quartet in every method.", "ωB97M-V": 12.07, "PBE0-D3(BJ)": 11.86, "r²SCAN-D4": 11.81, "B2GP-PLYP-D3(BJ)": 11.82, "CCSD(T)": 11.92}], "agreement": {"margin": 0.05, "all methods": {"on_each_member's_sign": {"agree": 4, "disagree": 0}, "on_each_pair's_order": {"agree": 4, "disagree": 1, "too_close_to_tell": 1}}, "PBE0-D3(BJ) against ωB97M-V": {"on_each_member's_sign": {"agree": 4, "disagree": 0}, "on_each_pair's_order": {"agree": 4, "disagree": 1, "too_close_to_tell": 1}, "mean_difference": -0.06, "mean_absolute_difference_as_percent_of_the_mean_size": 1.6, "mean_absolute_difference_in_changes_between_members_as_percent_of_their_mean_size": 39.3}, "r²SCAN-D4 against ωB97M-V": {"on_each_member's_sign": {"agree": 4, "disagree": 0}, "on_each_pair's_order": {"agree": 4, "disagree": 1, "too_close_to_tell": 1}, "mean_difference": 0.015, "mean_absolute_difference_as_percent_of_the_mean_size": 2.5, "mean_absolute_difference_in_changes_between_members_as_percent_of_their_mean_size": 60.5}, "B2GP-PLYP-D3(BJ) against ωB97M-V": {"on_each_member's_sign": {"agree": 4, "disagree": 0}, "on_each_pair's_order": {"agree": 5, "disagree": 0, "too_close_to_tell": 1}, "mean_difference": -0.1, "mean_absolute_difference_as_percent_of_the_mean_size": 1.0, "mean_absolute_difference_in_changes_between_members_as_percent_of_their_mean_size": 21.2}, "CCSD(T) against ωB97M-V": {"on_each_member's_sign": {"agree": 4, "disagree": 0}, "on_each_pair's_order": {"agree": 5, "disagree": 0, "too_close_to_tell": 1}, "mean_difference": -0.0325, "mean_absolute_difference_as_percent_of_the_mean_size": 0.7, "mean_absolute_difference_in_changes_between_members_as_percent_of_their_mean_size": 17.8}}}, {"quantity": "the threshold at 0 K of dissociative attachment, with the electron on what remains, in eV", "methods_and_checks": ["A threshold is the least energy that an electron has to bring for the parts at rest, with no barrier or resonance calculated, and a negative one means that the step gives out energy. Single points in PySCF, in a triple-zeta basis with diffuse functions (quadruple zeta for CCSD(T)), on ωB97X-D3(BJ) structures, with a shared spin–orbit shift and, unless the value is vertical, zero-point energy. A member may never have been made. Each ion has the lowest form that any start reached. Other isomers weren't searched for, and may lie lower. Thresholds of attachment aren't checked against measurements."], "members": [{"member": "e⁻ + RhCl → Rh⁻ + Cl", "note": "ωB97M-V is 0.40 eV from CCSD(T) for this value, so the main value is unsure. One determinant may give only part of the spin–orbit lowering of the free Rh⁻, so thresholds that produce it may be too high.", "ωB97M-V": 2.73, "PBE0-D3(BJ)": 2.6, "r²SCAN-D4": 2.56, "B2GP-PLYP-D3(BJ)": 2.5, "CCSD(T)": 2.33}, {"member": "e⁻ + RhCl2 → RhCl⁻ + Cl", "note": "In ωB97M-V, RhCl⁻ is a mixture of spins (⟨S²⟩ is 1.00, against 0.75 for a pure doublet), and no energy is corrected for that.", "ωB97M-V": 1.55, "PBE0-D3(BJ)": 1.73, "r²SCAN-D4": 1.83, "B2GP-PLYP-D3(BJ)": 1.58, "CCSD(T)": 1.6}, {"member": "e⁻ + RhCl3 → RhCl2⁻ + Cl", "note": "The methods disagree on the spin of RhCl3: the triplet is lower in PBE0-D3(BJ) and r²SCAN-D4, by up to 0.24 eV. The relaxed RhCl3 is taken as the singlet in every method. The methods disagree on the spin of RhCl3: the quintet is lower in r²SCAN-D4, by up to 0.02 eV. The relaxed RhCl3 is taken as the singlet in every method.", "ωB97M-V": -1.44, "PBE0-D3(BJ)": -1.17, "r²SCAN-D4": -0.87, "B2GP-PLYP-D3(BJ)": -1.22, "CCSD(T)": -1.32}, {"member": "e⁻ + RhCl4 → RhCl3⁻ + Cl", "note": "CCSD(T) is unsure, since its triples move it by 0.83 eV for this value. The doublet of RhCl3⁻ lies too close to its quartet to be sure of its spin.", "ωB97M-V": -2.48, "PBE0-D3(BJ)": -2.07, "r²SCAN-D4": -1.55, "B2GP-PLYP-D3(BJ)": -1.91, "CCSD(T)": -2.24}], "agreement": {"margin": 0.05, "all methods": {"on_each_member's_sign": {"agree": 4, "disagree": 0}, "on_each_pair's_order": {"agree": 6, "disagree": 0}}, "PBE0-D3(BJ) against ωB97M-V": {"on_each_member's_sign": {"agree": 4, "disagree": 0}, "on_each_pair's_order": {"agree": 6, "disagree": 0}, "mean_difference": 0.183, "mean_absolute_difference_as_percent_of_the_mean_size": 12.1, "mean_absolute_difference_in_changes_between_members_as_percent_of_their_mean_size": 9.2}, "r²SCAN-D4 against ωB97M-V": {"on_each_member's_sign": {"agree": 4, "disagree": 0}, "on_each_pair's_order": {"agree": 6, "disagree": 0}, "mean_difference": 0.402, "mean_absolute_difference_as_percent_of_the_mean_size": 23.8, "mean_absolute_difference_in_changes_between_members_as_percent_of_their_mean_size": 19.3}, "B2GP-PLYP-D3(BJ) against ωB97M-V": {"on_each_member's_sign": {"agree": 4, "disagree": 0}, "on_each_pair's_order": {"agree": 6, "disagree": 0}, "mean_difference": 0.148, "mean_absolute_difference_as_percent_of_the_mean_size": 12.8, "mean_absolute_difference_in_changes_between_members_as_percent_of_their_mean_size": 13.9}, "CCSD(T) against ωB97M-V": {"on_each_member's_sign": {"agree": 4, "disagree": 0}, "on_each_pair's_order": {"agree": 6, "disagree": 0}, "mean_difference": 0.0025, "mean_absolute_difference_as_percent_of_the_mean_size": 9.9, "mean_absolute_difference_in_changes_between_members_as_percent_of_their_mean_size": 10.7}}}]}